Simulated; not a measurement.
{"formula": "K3Ag3As2", "space_group": "R-3m", "property": "point defect", "of": {"defect": "interstitial H"}, "method": {"name": "DD-RSH-CAM supercell at one k-point, with the atoms held where r²SCAN+rVV10 left them after a search in PBEsol, and corrected for its size", "program": "VASP 6.6.1, with our DFT code for the band gap and the permittivities, our DFT code for the step to the valence-band top, and pydefect 0.10.1 for the correction", "known_error": "Hydrogen's levels were 0.13 eV from measured ones on average in eight semiconductors. Any check of this hybrid's levels against measurement, here or in the notes, used r²SCAN's step from the supercell's highest filled level to the valence-band top. None was repeated with the hybrid's own step, which is used here. That step is calculated in our DFT code, and is taken to be the same in VASP."}, "notes": ["Charges from +1 to −1 were calculated, in a supercell of 48 atoms whose images lie 11.5 Å apart. There, at one mean-value k-point, away from Γ, VASP relaxed eleven defect structures with PBEsol, and then, with r²SCAN+rVV10, the best at each charge that the defect held. A relaxation stops, often at its first step in the second functional, once it is predicted to gain under 4 meV more in the first or 8 meV in the second, and that gain is counted. One that runs out of steps may have up to 50 meV left. The size correction (after Kumagai and Oba) uses a static permittivity of 11.6 to 11.9 by axis.", "Only its likeliest places were calculated, so a lower one may have been missed. Only the nearest neighbours are listed, so longer bonds may be left out.", "The remaining notes are on the crystal's structure and ground state.", "The gap in r²SCAN+rVV10 is typically 20 to 30% too narrow, by our tests."], "structure": {"cell": {"a": 5.909, "c": 21.313}, "sites": [["K", "3a", 0, 0, 0], ["K", "6c", 0, 0, 0.4089], ["Ag", "9d", 0.5, 0, 0.5], ["As", "6c", 0, 0, 0.2557]], "relaxed_in": "r²SCAN+rVV10", "starting_structure": "a measured one from the Crystallography Open Database"}, "values": {"host_band_gap_eV": 2.05, "stable_charges": [1, -1], "transition_levels": [{"charges": "+1/-1", "above_valence_band_eV": 1.57, "below_conduction_band_eV": 0.47}]}, "ground_state": {"method": "r²SCAN+rVV10", "program": "our DFT code", "energy_above_hull_meV_per_atom": 0, "magnetic_order": "none"}, "notes_on_the_results": {"notes": ["VASP then ran DD-RSH-CAM on four of the defect's structures and on the perfect cell, with the atoms held. Those are the states that were stable in r²SCAN or might become so, and the hybrid hasn't tested any other charge. The valence-band top is the perfect cell's highest level, moved by DD-RSH-CAM's own step from its k-point to the true top, and the gap of 2.0 eV is DD-RSH-CAM's by our DFT code. The step from the perfect cell's highest filled level to the valence-band top is 0.15 eV, by two DD-RSH-CAM runs in our DFT code on r²SCAN+rVV10's structures: the perfect supercell at its one k-point, and the crystal's own cell on a k-mesh. Having only one k-point shifts that level, usually downwards through the exact exchange, and counting the step from it cancels that error. DD-RSH-CAM's share of exact exchange falls from 100% at short range to 13% at long range, which is the inverse of the crystal's electronic permittivity, and is half way between at 0.4 Å.", "As the Fermi level rises through the gap, the defect's charge goes from +1 to −1. (+1/−1) lies 1.57 eV above the valence-band top and 0.47 eV below the conduction-band bottom. It takes more than one electron at once (negative U), and there the charge 0 lies 0.35 eV higher.", "Counting from the valence-band top, the study from r²SCAN+rVV10's energies, in HSE06's gap of 1.6 eV, has (+1/−1) at 1.20 eV. That puts (+1/−1) 0.44 eV below HSE06's conduction-band bottom.", "At a charge of +1, it has 1 As at 1.60 Å. At a charge of −1, it has 2 Ag at 1.89 Å and 2 K at 2.48 to 2.53 Å."]}, "run_times": {"this_property": ["Our DFT code, r²SCAN DFPT permittivity and Born charges with their ground state (8 atoms, 128 k-points, further k-points of its own for the field's response): 22 s on 16 vCPUs (AMD EPYC).", "Our DFT code, RPA@r²SCAN dielectric matrix at one q-point with its ground state (8 atoms, 4 k-points, 896 empty bands, 150 eV screening cutoff): 22 s on 16 vCPUs (Intel Xeon).", "Our DFT code, DD-RSH-CAM single point (8 atoms, 108 k-points): 79 s on 16 vCPUs (Intel Xeon).", "Our DFT code, DD-RSH-CAM's screened stand-in single point with band energies (8 atoms, 108 k-points, bands at 2 k-points): 73 s on 16 vCPUs (AMD EPYC).", "Our DFT code, r²SCAN single point, 2 runs (8 atoms): 6 s (50 k-points) and 6 s (196 k-points) on 4 vCPUs (AMD EPYC).", "Our DFT code, r²SCAN single point with band energies, 2 runs (8 atoms, 50 k-points): 4 s (bands at 12 k-points) and 7 s (bands at 48 k-points) on 4 vCPUs (AMD EPYC).", "Our DFT code, HSE06 single point with band energies (8 atoms, 108 k-points, bands at 2 k-points): 78 s on 16 vCPUs (AMD EPYC).", "Our DFT code, r²SCAN single point with band energies (8 atoms, 108 k-points, bands at 4 k-points): 8 s on 4 vCPUs (AMD EPYC).", "Our DFT code, r²SCAN DFPT Γ-point phonons, permittivity and Born charges with their ground state (8 atoms, 128 k-points, further k-points of its own for the field's response): 62 s on 16 vCPUs (AMD EPYC).", "pydefect, finite-size charge corrections, 17 runs: 2 to 3 s each on 4 vCPUs, summing to 40 s.", "Our DFT code, DD-RSH-CAM single point of the perfect supercell for the step to the valence-band top (48 atoms, 1 k-point): 32 s on 16 vCPUs (Intel Xeon).", "Our DFT code, DD-RSH-CAM single point with band edges for the step to the valence-band top (8 atoms, 100 k-points): 27 s on 16 vCPUs (Intel Xeon).", "Its runs, timed or not, include those on the perfect crystal, and the semilocal search for the defect's structures."]}}